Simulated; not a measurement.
{"formula": "MnGeF4", "space_group": "Pmn2_1", "property": "altermagnetism and spin splitting", "method": {"name": "r²SCAN+U (U = 1.7 eV on Mn)", "program": "dft", "known_error": "Its classing of a given order agreed with a second analysis for all 137 antiferromagnets in our tests, so it is as sure as the calculated order and structure."}, "notes": ["The remaining notes are on the crystal's structure and ground state.", "In our tests on five chlorides and bromides, the gap in r²SCAN with a U was up to 1.5 eV too narrow. We have tested no fluoride, whose gap may be several eV too narrow.", "r²SCAN+U can choose the wrong magnetic order, or give one to a crystal that really has none."], "caution": "The crystal's structure or ground state is in some doubt; see the notes after the results.", "values": {"is_altermagnet": false, "largest_spin_moment_within_a_sphere_μB": 4.2, "best_other_order_less_best_altermagnet_meV_per_magnetic_atom": -5.0}, "structure": {"cell": {"a": 6.591, "b": 3.902, "c": 6.924}, "sites": [["Mn", "2a", 0, 0.0186, 0], ["Ge", "2a", 0, 0.5593, 0.4868], ["F", "2a", 0, 0.5205, 0.1002], ["F", "2a", 0, 0.7882, 0.7256], ["F", "4b", 0.2031, 0.8641, 0.3994]], "relaxed_in": "r²SCAN+U (U = 1.7 eV on Mn)", "starting_structure": "a calculated one from the Alexandria database"}, "ground_state": {"method": "r²SCAN+U", "program": "dft", "energy_above_hull_meV_per_atom": 107, "magnetic_order": "antiferromagnetic"}, "notes_on_the_results": {"notes": ["In the calculated order, spins are opposed in all of the Mn–Mn pairs at 3.90 Å and in half at 4.78 Å. The real crystal's pattern can be another.", "It isn't an altermagnet, since a translation takes one spin's atoms to the other's, which makes the two spins' bands the same at every k-point. Of the orders that were searched, the best altermagnet lies 5 meV per Mn higher. That compares the best order of each sort on the structure and k-points of the search's rougher runs, and so leaves out what each gains by relaxing.", "The remaining notes are on the crystal's structure and ground state.", "The crystal's relaxation moved far from the starting structure."]}}